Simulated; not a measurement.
{"formula": "Nd4Cu(TeO3)5Cl3", "space_group": "C2", "property": "orbital make-up of the electronic states", "method": {"name": "r²SCAN, with Löwdin's projections of the states", "program": "our DFT code", "known_error": "In our tests on 61 crystals, our DFT code and VASP agreed within 0.05 eV on a centre and 1 point on a share nine times in ten, but another choice of orbitals often changes a share by 10 to 60% of itself, and typically moves a centre by 0.1 eV, or by 0.3 for an early metal's d and 0.7 for a metal's p."}, "notes": ["Our DFT code projects the states on free atoms' orbitals, made orthogonal by Löwdin's method, and our own script averages over energy, so counts and shares are approximate.", "A shell's centre is the mean energy of the middle 80% of its filled states, over all its element's atoms, and its marks are the means around their 10% and 90% points. Its count includes its share of the bonds, so a formally empty shell has one too.", "What a shell has below the lowest energy that is counted, as in the 2s bands of N, O and F, is left out, so its count can be short.", "Energies are from the valence-band top, and states are counted down to −12 eV, or −17 for Te 5s. A shell may have gaps between its marks, so its centre is a mean and needn't be a level. Weight in a distant band can pull a mark far out, and the centre too.", "The shares of the highest filled and the lowest empty state are means over any states that are degenerate with them. Those within 0.3 eV can differ, since a flatter band nearby can outweigh that state.", "The rest of the states lies in shells that aren't named, such as most elements' outer s, or in no orbital, as between the atoms. Most metals' empty p shells aren't projected on, so their neighbours' counts and shares take in part of that weight.", "The d shell of Nd is wide enough to take in part of the neighbours' states, so its weight in the filled states can be too high.", "These states are calculated without spin–orbit coupling, which would split Te 5p.", "The remaining notes are on the crystal's structure and ground state.", "Nd is calculated as trivalent, with its 4f electrons held in the core, so their moment and levels are left out. Its PAW file is pslibrary's, regenerated with an added f projector that was set by agreement with VASP.", "r²SCAN puts Cu's and Ag's filled d levels too high, so such a compound's gap is typically 0.8 to 1.5 eV too narrow, and can close.", "The ground state's values with spin–orbit coupling are our DFT code's without it, plus the changes that VASP finds in r²SCAN, since our DFT code can't add it with our PAW files that hold 4f electrons in the core."], "structure": {"cell": {"a": 23.087, "b": 5.687, "c": 17.774, "beta": 125.01}, "sites": [["Nd", "2a", 0, 0, 0], ["Nd", "2b", 0, 0.0528, 0.5], ["Nd", "4c", 0.0802, 0.4937, 0.1979], ["Nd", "4c", 0.0908, 0.5086, 0.426], ["Nd", "4c", 0.2093, 0.9968, 0.6292], ["Cu", "4c", 0.2063, 0.2722, 0.9103], ["Te", "4c", 0.0042, 0.9647, 0.733], ["Te", "4c", 0.0952, 0.5605, 0.9778], ["Te", "4c", 0.1091, 0.512, 0.6477], ["Te", "4c", 0.192, 0.9587, 0.1865], ["Te", "4c", 0.2039, 0.1013, 0.4113], ["Cl", "4c", 0.0996, 0.4781, 0.8229], ["Cl", "4c", 0.1893, 0.067, 0.7784], ["Cl", "4c", 0.1947, -0.0093, 0.996], ["O", "4c", 0.0129, 0.9029, 0.3828], ["O", "4c", 0.016, 0.4012, 0.594], ["O", "4c", 0.0222, 0.7723, 0.8968], ["O", "4c", 0.0289, 0.3136, 0.9366], ["O", "4c", 0.0568, 0.2239, 0.3006], ["O", "4c", 0.0664, 0.7387, 0.2971], ["O", "4c", 0.0879, 0.6765, 0.0743], ["O", "4c", 0.0946, 0.7598, 0.5661], ["O", "4c", 0.1102, 0.1322, 0.1524], ["O", "4c", 0.1168, 0.288, 0.5741], ["O", "4c", 0.1799, 0.3961, 0.3522], ["O", "4c", 0.1839, 0.2034, 0.4949], ["O", "4c", 0.1883, 0.7202, 0.2574], ["O", "4c", 0.2005, 0.7064, 0.5188], ["O", "4c", 0.2414, 0.6268, 0.7058]], "relaxed_in": "r²SCAN", "starting_structure": "a measured one from the Crystallography Open Database"}, "values": {"filled_shells": {"Nd 5d": {"electrons_per_atom": 1.1, "centre_eV": -5.2, "lower_mark_eV": -7.5, "upper_mark_eV": -3.4}, "Cu 3d": {"electrons_per_atom": 9.8, "centre_eV": -0.55, "lower_mark_eV": -2.5, "upper_mark_eV": -0.1}, "Te 5s": {"electrons_per_atom": 1.3, "centre_eV": -10.09, "lower_mark_eV": -11.7, "upper_mark_eV": -2.9}, "Te 5p": {"electrons_per_atom": 1.9, "centre_eV": -6.21, "lower_mark_eV": -7.3, "upper_mark_eV": -3.2}, "Cl 3p": {"electrons_per_atom": 5.6, "centre_eV": -3.79, "lower_mark_eV": -5.4, "upper_mark_eV": -2.1}, "O 2p": {"electrons_per_atom": 4.9, "centre_eV": -4.58, "lower_mark_eV": -7.3, "upper_mark_eV": -3.0}}, "shares_within_0.3_eV_of_the_valence_band_top_percent": {"Cu 3d": 80, "Cl 3p": 16, "O 2p": 1, "Te 5p": 1, "the rest": 2}, "shares_within_0.3_eV_of_the_conduction_band_bottom_percent": {"Te 5p": 54, "O 2p": 16, "Nd 5d": 12, "Cl 3p": 3, "the rest": 15}, "shares_of_the_highest_filled_state_percent": {"Cu 3d": 78, "Cl 3p": 18, "O 2p": 1, "the rest": 2}, "shares_of_the_lowest_empty_state_percent": {"Te 5p": 54, "O 2p": 15, "Nd 5d": 11, "Cl 3p": 2, "the rest": 17}}, "ground_state": {"method": "r²SCAN", "program": "our DFT code", "energy_above_hull_meV_per_atom": 0, "magnetic_order_without_4f_moments": "none"}, "run_times": {"this_property": ["Our DFT code, r²SCAN single point with density of states (56 atoms, 5×5×5 k-mesh, 10×10×10 k-mesh for the density of states): 37 min on 16 vCPUs (AMD EPYC)."]}}